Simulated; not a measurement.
{"formula": "RhAg2Zn5", "space_group": "I4/mmm", "property": "plasma frequency and Fermi velocity", "method": {"name": "r²SCAN", "program": "The DFT code and BoltzTraP2 26.3.1", "known_error": "In our tests on 28 metals, its plasma frequencies missed the measured ones by 13% in the median and were mostly too high, most of all in the magnets Fe and FeSn, at 1.7 and 2.6 times the measured."}, "notes": ["BoltzTraP2 interpolated the bands from 1066 irreducible k-points. The sums over the Fermi surface are at 300 K, without spin–orbit coupling. The plasma frequency is Drude's, unscreened. All electrons are taken to have one mean free path λ, which isn't calculated. Correlations that make electrons heavier are left out."], "values": {"plasma_frequency_eV": 6.41, "rms_fermi_velocity_1e5_m_per_s": 9.34, "resistivity_times_mean_free_path_1e-16_ohm_m2": 11.5, "lowest_plasma_frequency_eV": 4.96, "highest_plasma_frequency_eV": 7.02, "resistivity_times_mean_free_path_along_best_axis_1e-16_ohm_m2": 9.71, "resistivity_times_mean_free_path_along_worst_axis_1e-16_ohm_m2": 18.2}, "structure": {"cell": {"a": 3.942, "c": 14.929}, "sites": [["Rh", "2a", 0, 0, 0], ["Ag", "4e", 0, 0, 0.2434], ["Zn", "2b", 0, 0, 0.5], ["Zn", "8g", 0, 0.5, 0.1177]], "relaxed_in": "r²SCAN", "starting_structure": "a calculated one from the Alexandria database"}, "ground_state": {"method": "r²SCAN", "program": "dft", "energy_above_hull_meV_per_atom": 25, "magnetic_order": "none"}, "notes_on_the_results": {"notes": ["The plasma frequency is 7.02 eV in the ab plane and 4.96 along c, with a root mean square of 6.41. On their own k-mesh, these sums have 0.26 states per eV and atom at the Fermi level.", "The resistivity times λ is 9.71 × 10⁻¹⁶ Ω m² in the ab plane and 18.2 along c, with a harmonic mean of 11.5."]}, "run_times": {"this_property": ["r²SCAN single point with band energies, 2 runs (8 atoms, 400 k-points): 18 s (bands at 161 k-points) and 19 s (bands at 87 k-points) on 4 vCPUs (AMD EPYC).", "r²SCAN single point with band energies, 5 runs (8 atoms, 400 k-points): from 10 s (bands at 320 k-points) to 18 s (bands at 1,066 k-points) on 16 vCPUs (AMD EPYC), summing to 64 s.", "BoltzTraP2, band interpolation and Boltzmann transport, 4 runs (8 atoms, 5 bands): from 9 s (525 irreducible k-points) to 19 s (1,066 irreducible k-points) on 4 vCPUs (AMD EPYC), summing to 52 s.", "Together these used 23 vCPU-minutes."]}}